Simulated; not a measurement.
{"formula": "SrHf(BO3)2", "space_group": "R-3", "property": "infrared spectrum", "method": {"name": "r²SCAN, from the harmonic vibrations at Γ and the Born charges", "program": "dft", "known_error": "In our tests of r²SCAN on 200 measured infrared and Raman lines of 41 crystals, half of the frequencies were within 1.6% and nine in ten within 7%, soft ones worst, but no intensity was compared with a measurement."}, "notes": ["By symmetry, the optical modes are 4Ag + 4Eg, seen in Raman spectra alone; and 5Au + 5Eu, seen in infrared spectra alone.", "Only a few kinds of bond are examined in naming a mode's motion, so it may also stretch others.", "The lines are at their harmonic, transverse frequencies. Stability away from Γ wasn't calculated. Intensities are areas, averaged over directions and for a mole of the formula as it's written. A relative one has the largest as 100, and is null where symmetry forbids the line. Brackets give the direction of the field that is absorbed. Only the main shares of the kinetic energy are given.", "The values leave out spin–orbit coupling.", "The remaining notes are on the crystal's structure and ground state.", "The gap in r²SCAN is typically 20 to 30% too narrow, by our tests."], "structure": {"cell": {"a": 5.033, "c": 16.597}, "sites": [["Sr", "3a", 0, 0, 0], ["Hf", "3b", 0, 0, 0.5], ["B", "6c", 0, 0, 0.2395], ["O", "18f", 0.0361, 0.4272, 0.9075]], "relaxed_in": "r²SCAN", "starting_structure": "a calculated one, made by putting other elements into a structure from the Materials Project or the Crystallography Open Database and relaxing it with the learned potential PET-OMat"}, "values": {"infrared_active_lines": 10, "strongest_line_cm-1": 1228, "its_intensity_km_per_mol": 6626, "total_intensity_km_per_mol": 9958, "highest_polar_longitudinal_frequency_cm-1": 1401, "lines": [{"frequency_cm-1": 112, "symmetry": "Eu (⊥ c)", "relative_intensity": 1, "raman_active": false, "kinetic_energy": "Sr 68%, Hf 17%"}, {"frequency_cm-1": 123, "symmetry": "Au (∥ c)", "relative_intensity": 2, "raman_active": false, "kinetic_energy": "Sr 50%, O 47%"}, {"frequency_cm-1": 179, "symmetry": "Eg", "relative_intensity": null, "raman_active": true, "kinetic_energy": "O 90%", "motion": "shifts BO₃ groups"}, {"frequency_cm-1": 199, "symmetry": "Eu (⊥ c)", "relative_intensity": 7, "raman_active": false, "kinetic_energy": "O 67%, Hf 22%"}, {"frequency_cm-1": 215, "symmetry": "Au (∥ c)", "relative_intensity": 0, "raman_active": false, "kinetic_energy": "O 44%, Hf 28%, Sr 27%"}, {"frequency_cm-1": 224, "symmetry": "Ag", "relative_intensity": null, "raman_active": true, "kinetic_energy": "O 93%", "motion": "turns BO₃ groups"}, {"frequency_cm-1": 304, "symmetry": "Eu (⊥ c)", "relative_intensity": 21, "raman_active": false, "kinetic_energy": "O 80%"}, {"frequency_cm-1": 318, "symmetry": "Au (∥ c)", "relative_intensity": 7, "raman_active": false, "kinetic_energy": "O 64%, Hf 24%"}, {"frequency_cm-1": 393, "symmetry": "Eg", "relative_intensity": null, "raman_active": true, "kinetic_energy": "O 95%", "motion": "turns BO₃ groups"}, {"frequency_cm-1": 421, "symmetry": "Ag", "relative_intensity": null, "raman_active": true, "kinetic_energy": "O 75%, B 25%", "motion": "shifts BO₃ groups"}, {"frequency_cm-1": 618, "symmetry": "Eu (⊥ c)", "relative_intensity": 4, "raman_active": false, "kinetic_energy": "O 89%", "motion": "bends BO₃ groups"}, {"frequency_cm-1": 639, "symmetry": "Eg", "relative_intensity": null, "raman_active": true, "kinetic_energy": "O 90%", "motion": "bends BO₃ groups"}, {"frequency_cm-1": 720, "symmetry": "Au (∥ c)", "relative_intensity": 6, "raman_active": false, "kinetic_energy": "B 79%, O 21%", "motion": "bends BO₃ groups"}, {"frequency_cm-1": 744, "symmetry": "Ag", "relative_intensity": null, "raman_active": true, "kinetic_energy": "B 68%, O 32%", "motion": "bends BO₃ groups"}, {"frequency_cm-1": 974, "symmetry": "Au (∥ c)", "relative_intensity": 1, "raman_active": false, "kinetic_energy": "O 99%", "motion": "stretches B–O symmetrically"}, {"frequency_cm-1": 1000, "symmetry": "Ag", "relative_intensity": null, "raman_active": true, "kinetic_energy": "O 100%", "motion": "stretches B–O symmetrically"}, {"frequency_cm-1": 1228, "symmetry": "Eu (⊥ c)", "relative_intensity": 100, "raman_active": false, "kinetic_energy": "B 76%, O 24%", "motion": "stretches B–O antisymmetrically"}, {"frequency_cm-1": 1254, "symmetry": "Eg", "relative_intensity": null, "raman_active": true, "kinetic_energy": "B 74%, O 26%", "motion": "stretches B–O antisymmetrically"}]}, "ground_state": {"method": "r²SCAN", "program": "dft", "energy_above_hull_meV_per_atom": 0, "magnetic_order": "none"}, "notes_on_the_results": {"notes": ["The Born charges, as means over directions and each element's atoms, are 2.60 for Sr, 5.03 for Hf, 2.35 for B and −2.05 for O. A line's dipole needn't follow from the mean Born charges, since their principal values run from 0.67 to 3.19 for B and from −3.28 to −1.09 for O."]}, "run_times": {"this_property": ["r²SCAN DFPT Γ-point phonons, permittivity and Born charges with their ground state (10 atoms, 81 k-points, further k-points of its own for the field's response): 15 s on 16 vCPUs (AMD EPYC)."]}}